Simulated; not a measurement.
{"formula": "Cs2TlF5", "space_group": "C2/m", "property": "refractive index and optical absorption", "method": {"name": "r²SCAN by independent particles, moved to HSE06's gap, without excitons, local fields, phonons or spin–orbit coupling", "program": "our DFT code", "known_error": "In our tests on 54 crystals with direct gaps over 1.2 eV, it missed the refractive index measured below the gap by 3% on average, while Abbe numbers were about a quarter too high, and absorption near the edge was often only half the measured."}, "notes": ["If p, d or f levels of Tl form a band edge, spin–orbit coupling mixes them, which can brighten a weak or forbidden transition, though not one that parity forbids, and can shrink the spread between polarisations.", "The onsets rest on HSE06's gap, which is too narrow in such halides, and leave out excitons, which lower a real edge and so take back part of that error. In our tests on five, that gap lay from 1.5 eV under the measured edge of absorption to 0.3 above it.", "The remaining notes are on the crystal's structure and ground state.", "The gap of a halide in r²SCAN is typically 25 to 35% too narrow, by our tests."], "values": {"refractive_index_at_long_wavelengths": 1.57, "electronic_permittivity": 2.45, "refractive_index_at_589_nm": 1.58, "refractive_index_at_589_nm_by_polarisation": {"at 51° from c": 1.57, "along b": 1.58, "at 21° from a": 1.59}, "birefringence_at_long_wavelengths": 0.019, "birefringence_at_589_nm": 0.021, "abbe_number": 50, "onset_of_direct_absorption_at_1_per_μm_eV": 5.45, "onset_above_band_gap_eV": 0.41, "onset_of_direct_absorption_at_10_per_μm_eV": 5.87, "direct_absorption_at_589_nm_per_μm": 0, "efficiency_of_an_ideal_solar_cell_0.5_μm_thick_by_direct_absorption_percent": 0.0}, "structure": {"cell": {"a": 14.717, "b": 6.436, "c": 8.101, "beta": 119.4}, "sites": [["Cs", "4i", 0.0274, 0, 0.7618], ["Cs", "4i", 0.3278, 0, 0.7205], ["Tl", "4i", 0.3181, 0, 0.2243], ["F", "4e", 0.25, 0.25, 0], ["F", "4i", 0.1678, 0, 0.2081], ["F", "4i", 0.4422, 0, 0.1605], ["F", "8j", 0.1296, 0.2538, 0.5705]], "relaxed_in": "r²SCAN", "starting_structure": "a guess, made by putting other elements into another crystal's structure, and relaxing or resizing it with learned potentials"}, "ground_state": {"method": "r²SCAN", "program": "our DFT code", "energy_above_hull_meV_per_atom": 0, "magnetic_order": "none"}, "notes_on_the_results": {"notes": ["Every transition is moved up by 1.19 eV, which makes the least direct gap 5.05 eV, as in HSE06. That is also its band gap.", "The transition across r²SCAN's least direct gap, at Γ, is forbidden or nearly so: its Kane energy 2|p|²/m is under 0.01 eV. The first transition at that point whose mean Kane energy is 1 eV or more lies 2.11 eV higher.", "Direct absorption that is under 1 per μm, but can still matter in a thick piece, begins at the least direct gap of 5.05 eV.", "Some polarisation reaches 1 per μm at 5.43 eV, and at 5.60 eV all of them do, a spread of 0.17 eV. The first polarisation lies at 43° from a and the last along c, 79° apart.", "Up to 12 eV, the mean ε₂, smoothed by 0.1 eV, has peaks of 1.9 at 7.0 eV and 1.4 at 7.8 eV.", "The remaining notes are on the crystal's structure and ground state.", "An estimate puts this formula's other structure higher. It rests on a stored DFT result in ABINIT's r²SCAN, shifted by a fit to the scale of our DFT code's r²SCAN. Only the shift depends on a structure that a learned potential relaxed."]}, "run_times": {"this_property": ["Our DFT code, HSE06 single point with band energies (16 atoms, 16 k-points, bands at 4 k-points): 13 s on 16 vCPUs (Intel Xeon).", "Our DFT code, r²SCAN single point with independent-particle optics (16 atoms, 60 k-points, 130 bands, k·p interpolation between the k-points): 64 s on 4 vCPUs (Intel Xeon).", "Our DFT code, r²SCAN single point with independent-particle optics (16 atoms, 60 k-points, 1 k-point for the optics, 34 empty bands): 25 s on 4 vCPUs (Intel Xeon).", "Together these used 9.4 vCPU-minutes."]}}